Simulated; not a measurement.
{"formula": "PdPtBi4", "space_group": "P4/mmm", "property": "plasma frequency and Fermi velocity", "method": {"name": "r²SCAN+rVV10", "program": "The DFT code and BoltzTraP2 26.3.1", "known_error": "In our tests on 28 metals, its plasma frequencies missed the measured ones by 13% in the median and were mostly too high, most of all in the magnets Fe and FeSn, at 1.7 and 2.6 times the measured."}, "notes": ["BoltzTraP2 interpolated the bands from 5600 irreducible k-points. The sums over the Fermi surface are at 300 K, without spin–orbit coupling. The plasma frequency is Drude's, unscreened. All electrons are taken to have one mean free path λ, which isn't calculated. Correlations that make electrons heavier are left out."], "values": {"plasma_frequency_eV": 5.61, "rms_fermi_velocity_1e5_m_per_s": 9.44, "resistivity_times_mean_free_path_1e-16_ohm_m2": 15.6, "lowest_plasma_frequency_eV": 5.47, "highest_plasma_frequency_eV": 5.67, "resistivity_times_mean_free_path_along_best_axis_1e-16_ohm_m2": 15.5, "resistivity_times_mean_free_path_along_worst_axis_1e-16_ohm_m2": 15.8}, "structure": {"cell": {"a": 4.785, "c": 6.782}, "sites": [["Pd", "1a", 0, 0, 0], ["Pt", "1d", 0.5, 0.5, 0.5], ["Bi", "4i", 0, 0.5, 0.251]], "relaxed_in": "r²SCAN+rVV10", "starting_structure": "a calculated one from the Open Quantum Materials Database"}, "ground_state": {"method": "r²SCAN+rVV10", "program": "dft", "energy_above_hull_meV_per_atom": 36, "magnetic_order": "none"}, "notes_on_the_results": {"notes": ["The plasma frequency is 5.67 eV in the ab plane and 5.47 along c, with a root mean square of 5.61. On their own k-mesh, these sums have 0.35 states per eV and atom at the Fermi level.", "The resistivity times λ is 15.5 × 10⁻¹⁶ Ω m² in the ab plane and 15.8 along c, with a harmonic mean of 15.6.", "The remaining notes are on the crystal's structure and ground state.", "Another structure of this formula, one from Alexandria in space group P2_1/c, lies 21 meV per atom below the crystal."]}, "run_times": {"this_property": ["r²SCAN+rVV10 single point with band energies (6 atoms, 256 k-points, bands at 60 k-points): 28 s on 4 vCPUs (Intel Xeon).", "r²SCAN+rVV10 single point with band energies, 13 runs (6 atoms, 256 k-points): from 4 s (bands at 144 k-points) to 22 s (bands at 1,866 k-points) on 16 vCPUs, summing to 2.5 min.", "BoltzTraP2, band interpolation and Boltzmann transport, 5 runs (6 atoms, 5 bands): from 10 s (60 irreducible k-points) to 36 s (2,100 irreducible k-points) on 4 vCPUs (AMD EPYC), summing to 81 s.", "BoltzTraP2, band interpolation and Boltzmann transport (6 atoms, 5 bands, 5,600 irreducible k-points): 2.8 min on 32 vCPUs (AMD EPYC).", "Together these used 2.3 vCPU-hours."]}}